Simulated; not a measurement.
{"formula": "YPd2O4", "space_group": "I4_1/a", "property": "Raman spectrum", "method": {"name": "harmonic modes at Γ, from force constants by perturbation theory in r²SCAN", "program": "The DFT code, with our own scripts for the modes and their symmetries", "known_error": "In our tests on 8 metals, half of 23 measured Raman lines were met within 2.1%, but three were 13 to 15% off."}, "notes": ["Only a few kinds of bond are examined in naming a mode's motion, so it may also stretch others.", "The lines' areas aren't calculated.", "The k-points can move a metal's low modes far: in our tests a denser mesh raised one by half in one metal, and made a large imaginary one real in another."], "caution": "Some of these results are doubtful; see the notes after them.", "structure": {"origin_choice": 2, "cell": {"a": 5.746, "c": 10.009}, "sites": [["Y", "4a", 0, 0.25, 0.125], ["Pd", "8d", 0, 0, 0.5], ["O", "16f", 0.1557, 0.0596, 0.3229]], "relaxed_in": "r²SCAN", "starting_structure": "a calculated one from the Materials Project"}, "values": {"lines_allowed_by_symmetry": 11, "strongest_line_cm-1": null, "strongest_line_percent_of_area": null, "strongest_line_efficiency_1e-9_per_cm_per_sr": null, "total_efficiency_1e-9_per_cm_per_sr": null, "lines": [{"frequency_cm-1": 185, "symmetry": "Eg", "kinetic_energy_and_motion": "Y 93%"}, {"frequency_cm-1": 185, "symmetry": "Bg", "kinetic_energy_and_motion": "Y 99%"}, {"frequency_cm-1": 315, "symmetry": "Ag", "kinetic_energy_and_motion": "O 100%"}, {"frequency_cm-1": 335, "symmetry": "Eg", "kinetic_energy_and_motion": "O 94%"}, {"frequency_cm-1": 366, "symmetry": "Bg", "kinetic_energy_and_motion": "O 99%"}, {"frequency_cm-1": 482, "symmetry": "Eg", "kinetic_energy_and_motion": "O 99%; stretches Pd–O"}, {"frequency_cm-1": 494, "symmetry": "Bg", "kinetic_energy_and_motion": "O 100%; stretches Pd–O"}, {"frequency_cm-1": 537, "symmetry": "Ag", "kinetic_energy_and_motion": "O 100%; stretches Pd–O"}, {"frequency_cm-1": 545, "symmetry": "Ag", "kinetic_energy_and_motion": "O 100%; stretches Pd–O"}, {"frequency_cm-1": 557, "symmetry": "Eg", "kinetic_energy_and_motion": "O 100%; stretches Pd–O"}, {"frequency_cm-1": 600, "symmetry": "Bg", "kinetic_energy_and_motion": "O 100%; stretches Pd–O"}], "optical_modes_by_where_symmetry_allows_them": {"Raman": "3Ag + 4Bg + 4Eg", "infrared": "6Au + 6Eu", "neither Raman nor infrared": "6Bu"}}, "ground_state": {"method": "r²SCAN", "program": "dft", "energy_above_hull_meV_per_atom": 0, "magnetic_order": "none"}, "notes_on_the_results": {"notes": ["In r²SCAN the crystal has no gap, so any laser would be in resonance.", "A separate calculation of its harmonic spectrum, by frozen waves, found no imaginary mode at its own wavevectors."]}, "run_times": {"this_property": ["r²SCAN DFPT Γ-point phonons with their ground state (14 atoms, 576 k-points): 26 min on 16 vCPUs (AMD EPYC)."]}}